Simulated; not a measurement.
{"property": "core-level binding energies and their shifts (XPS)", "surface": "β-Si₃N₄(0001) with 6.0 NH₂ and 6.0 NH per nm²", "species": "What this step leaves on the surface.", "step": "Condensation, on β-Si₃N₄(0001) with 6.0 NH₂ and 6.0 NH per nm²: first HfCl₄ binds at N–H and loses Cl as HCl; then NH₃ replaces the grafted group's Cl with NH₂, releasing HCl (three times); and in this step the grafted group loses NH₂ as NH₃ to another N–H", "equation": "N–H* + N–Hf(NH₂)₃* → (N)₂Hf(NH₂)₂* + NH₃", "notation": "A star marks what is bound to the surface. The atoms before a grafted atom count the surface's hydrogens that its ligands have taken, and it may be bonded to more.", "molecules": ["HfCl₄, hafnium tetrachloride", "NH₃, ammonia"], "structure_from": "r²SCAN+rVV10 in our DFT code relaxed it, after a search with a learned potential. In that functional the step's energy is -0.05 eV, where a negative one is downhill. That doesn't show that the step occurs, and the product may have lower forms.", "series": ["Core levels after a step on several surfaces: first HfCl₄ binds at X–H and loses Cl as HCl; then NH₃ replaces the grafted group's Cl with NH₂, releasing HCl (three times); and in this step the grafted group loses NH₂ as NH₃ to another X–H, changing the surface", "Core levels after a step on β-Si₃N₄(0001) with 6.0 NH₂ and 6.0 NH per nm²: first MCl₄ binds at N–H and loses Cl as HCl; then NH₃ replaces the grafted group's Cl with NH₂, releasing HCl (three times); and in this step the grafted group loses NH₂ as NH₃ to another N–H, changing the central atom M"], "slab": "The slab was cut from the bulk crystal, with five atomic planes. Its lowest layers are held at the bulk's places, and their cut bonds are capped with H. Its top was annealed with the learned potential PET-MAD-S 1.6, and r²SCAN+rVV10 then chose among several forms. Here its cell has 45 Si, 71 N, 47 H and Hf in all, on 1.50 nm², which makes 0.67 of the added species per nm². The crystal's own narrow channels run straight through the slab, to its held back.", "definition": "A binding energy is the energy that takes one electron out of that atom's core shell, with the other electrons relaxed and the nuclei held, as in the main line of an X-ray photoelectron spectrum (XPS). It counts from the clean face's vacuum level, with the substrate's own lines held where they are on the clean face, as spectra are aligned in practice. A measured spectrum counts from the sample's Fermi level, and so lies several eV lower, so it's the distances between the lines here, the substrate's included, that compare with one. A shift is this line less the other, so that a positive one is a higher binding energy. Its initial-state part is the change in the depth of the shell's Kohn–Sham level without a hole, and its final-state part is the rest, which is negative where the hole is better screened. Satellites, multiplets and vibrations are left out.", "method": "Plane-wave PAW DFT in VASP 6.6.1, in r²SCAN, HSE06 and PBEsol, all on that one structure, with a cutoff of 450 eV, real-space projectors, Gaussian smearing of 0.05 eV, the Γ point, and the Coulomb kernel cut off across the vacuum. The PAW files are Si_GW, N_GW, H and Hf_sv_GW. Each energy is the difference of two self-consistent total energies, with and without the hole (ΔSCF). The hole is spherical and has no spin, and the rest of the core is frozen. The runs have no spin. The electron leaves the slab. Our own classical correction turns the thin slab, with a hole in every cell, into a thick solid with one hole. It treats the hole as a charge in a layered dielectric (after Komsa and Pasquarello, Phys. Rev. Lett. 110, 095505, 2013), whose permittivity is the slab's own answer to a field in r²SCAN. With a hole the bands' fillings are held, with few or no empty bands, so VASP's warnings of too few bands and of their order are expected. The energy is minimised until a step gains under 3 meV, or for at most 16 steps (twice, if those still gain over 30), in PBEsol from the ground state's orbitals, and then in each other functional from the last one's. That aims at the state which grows out of the ground state, though where the hole pulls an empty level down, electrons can drift into it. Charges are Bader's, from critic2, and count the hole's own. They're only a rough guide to a shift, since a hole makes its atom's basin swell, and the border between two atoms of one element moves easily. So a species' gain of Bader electrons overstates what the hole draws from the slab, most of all where its atom is bonded to the surface. A bond here is a distance within about 0.4 Å of the sum of two covalent radii.", "scale": "The calculation gives only differences, so each functional is made to match one measured line of each element, which no shift depends on: Hf 4f7/2 at 14.2 eV from the Fermi level in hafnium (as given by the X-Ray Data Booklet), with HSE06 made to match r²SCAN on HfCl4 gas instead; N 1s at 405.52 eV in NH3 gas (as given by Jana and Herbert, 2023); Si 2p3/2 at 107.1 eV in SiH4 gas (our estimate from the 107.3 eV that Ozaki et al., 2016 give for Si 2p, which we take for the doublet's centre). ", "known_errors": "Our lab check was on OH, water and small molecules on oxides, half of them on TiO₂. r²SCAN missed 14 measured shifts between two lines of one element in one sample by 0.30 eV on average, or 11% of their mean size (HSE06 by 0.31 eV and PBEsol by 0.29 eV), and by 1.1 at most, and had the right sign in 14 of the 14 of 0.2 eV or more. It missed 4 distances between lines of unlike elements by 0.34 eV on average, or 0.16% (HSE06 by 0.26 eV and PBEsol by 0.53 eV), and by 0.5 at most. That met our own marks. It had no case like this one, with such a species on this sort of substrate, so these values' errors may be larger. A transition metal's own line in a compound is less sure: r²SCAN missed 6 measured shifts of Ti, Cr, Fe and Co between gases by 0.45 eV on average, or 18% (HSE06 by 0.30 eV). The scale of Hf is set in a metallic crystal, and carries over to other materials less well. On such scales r²SCAN's binding energies of gases were off from measurements by -0.1 to +0.1 eV for Sn, -1.2 to -0.3 eV for Ti, -1.1 to -0.3 eV for Cr, +0.3 to +0.4 eV for Fe and +0.2 to +0.9 eV for Co (at most 0.3%), and no other element was tested. A distance between such a line and another element's has that error too, and shifts between like compounds should be surer. On the molecules by which we chose the PAW files, r²SCAN's shifts differed on average from those of all-electron PySCF, whose whole core relaxes, by 0.04 eV for Hf (2%; 3 molecules; 0.25 eV in the final-state part alone), 0.04 eV for N (1%; 8 molecules; 0.02 eV in the final-state part alone) and 0.18 eV for Si (7%; 6 molecules; 0.11 eV in the final-state part alone). In tests on a few insulators and semiconductors, a line moved by 0.03 eV on average and 0.16 at most with the holes twice as far apart, at the same coverage (21 holes, in PBEsol); by 0.03 eV on average and 0.10 at most with a thicker slab (9 holes, in PBEsol); by 0.01 eV on average and 0.08 at most with a finer k-mesh (15 holes, in PBEsol); by 0.03 eV on average and 0.13 at most with a cutoff of 600 eV and exact projectors (9 holes, in r²SCAN). Between our thin slabs of one compound, the distance of the substrate's own lines from each other varies by up to about 0.4 eV (0.7 in SrTiO₃). No shift of a surface species from a free molecule was checked against measurements, and such a one also has the error of the face's vacuum level. The lines are for this coverage, and include the field of the species in the other cells. In three PBEsol tests outside metals, a quarter of the coverage moved a line by 0.14 to 0.37 eV, or 14 to 27% of the species' change to the vacuum level. A line also depends on its structure: bonds 0.02 Å shorter moved one molecule's Hf 4f by 0.22 eV.", "substrate": {"about": "Its own lines are of a hole on one atom near the clean slab's middle, which is only 4 Å under its outermost atoms, moved by their initial-state shifts to the mean of that element's atoms there.", "binding_energy_eV": {"Si 2p3/2": {"r²SCAN": 104.67, "HSE06": 104.68, "PBEsol": 104.55}, "N 1s": {"r²SCAN": 400.42, "HSE06": 400.44, "PBEsol": 400.55}}, "standard_deviation_of_those_atoms'_levels_in_r²SCAN_eV": {"Si": 0.05, "N": 0.1}, "electronic_permittivity_in_the_slab's_middle_in_r²SCAN": 4.1, "change_of_the_vacuum_level_from_the_clean_face's_in_r²SCAN_eV": 0.24}, "lines": [{"line": "Hf 4f7/2", "atom": "Hf1", "which_is": "Hf in H4HfN2, bonded to 2 N, and to 4 N of the surface", "atoms_like_it_with_itself": 1, "bond_lengths_ang": {"N": [2.07, 2.1], "surface N": [2.08, 2.11, 2.52, 2.6]}, "height_over_the_clean_face's_outermost_heavy_atom_ang": 0.5, "binding_energy_eV": {"r²SCAN": 19.41, "HSE06": 19.35, "PBEsol": 19.07}, "shifts": [{"from": "free HfCl4's Hf bonded to 4 Cl", "eV": {"r²SCAN": -4.86, "HSE06": -4.92, "PBEsol": -4.81}, "initial-state_part_in_r²SCAN_eV": -3.71, "final-state_part_in_r²SCAN_eV": -1.15}], "in_r²SCAN": {"bader_charge_without_and_with_the_hole_e": [2.47, 2.51], "species'_gain_of_bader_electrons_with_the_hole": 0.61, "correction_for_the_hole's_images_already_included_eV": 2.14}}, {"line": "N 1s", "atom": "N2", "which_is": "N in H4HfN2, bonded to 2 H and Hf", "atoms_like_it_with_itself": 2, "bond_lengths_ang": {"H": [1.01, 1.01], "Hf": [2.07]}, "height_over_the_clean_face's_outermost_heavy_atom_ang": 2.4, "binding_energy_eV": {"r²SCAN": 401.39, "HSE06": 401.39, "PBEsol": 401.45}, "shifts": [{"from": "the substrate's own line", "eV": {"r²SCAN": 0.97, "HSE06": 0.95, "PBEsol": 0.9}, "initial-state_part_in_r²SCAN_eV": 0.19, "final-state_part_in_r²SCAN_eV": 0.78}, {"from": "free NH3's N bonded to 3 H", "eV": {"r²SCAN": -4.13, "HSE06": -4.13, "PBEsol": -4.07}, "initial-state_part_in_r²SCAN_eV": -1.52, "final-state_part_in_r²SCAN_eV": -2.61}], "in_r²SCAN": {"bader_charge_without_and_with_the_hole_e": [-1.41, -1.29], "species'_gain_of_bader_electrons_with_the_hole": 0.25, "range_of_the_like_atoms'_initial-state_shifts_from_this_one_eV": [0.0, 0.16], "correction_for_the_hole's_images_already_included_eV": 2.38}}, {"line": "N 1s", "atom": "N3", "which_is": "surface N bonded to 2 H and Si, and to Hf of the species", "atoms_like_it_with_itself": 2, "bond_lengths_ang": {"H": [1.01, 1.02], "Si": [1.75], "species Hf": [2.6]}, "hydrogen_bonds": ["donated to N, 2.30 Å from the H"], "height_over_the_clean_face's_outermost_heavy_atom_ang": 0.1, "binding_energy_eV": {"r²SCAN": 402.59, "HSE06": 402.6, "PBEsol": 402.57}, "shifts": [{"from": "the substrate's own line", "eV": {"r²SCAN": 2.17, "HSE06": 2.16, "PBEsol": 2.02}, "initial-state_part_in_r²SCAN_eV": 1.38, "final-state_part_in_r²SCAN_eV": 0.79}], "in_r²SCAN": {"bader_charge_without_and_with_the_hole_e": [-1.61, -1.42], "range_of_the_like_atoms'_initial-state_shifts_from_this_one_eV": [0.0, 0.26], "correction_for_the_hole's_images_already_included_eV": 2.08}}, {"line": "N 1s", "atom": "N4", "which_is": "surface N bonded to H and Si, and to Hf of the species", "atoms_like_it_with_itself": 1, "bond_lengths_ang": {"H": [1.02], "Si": [1.73], "species Hf": [2.08]}, "height_over_the_clean_face's_outermost_heavy_atom_ang": 0.0, "binding_energy_eV": {"r²SCAN": 400.66, "HSE06": 400.68, "PBEsol": 400.79}, "shifts": [{"from": "the substrate's own line", "eV": {"r²SCAN": 0.24, "HSE06": 0.24, "PBEsol": 0.24}, "initial-state_part_in_r²SCAN_eV": 0.03, "final-state_part_in_r²SCAN_eV": 0.21}], "in_r²SCAN": {"bader_charge_without_and_with_the_hole_e": [-1.75, -1.45], "correction_for_the_hole's_images_already_included_eV": 2.09}}, {"line": "N 1s", "atom": "N5", "which_is": "surface N bonded to 2 Si, and to Hf of the species", "atoms_like_it_with_itself": 1, "bond_lengths_ang": {"Si": [1.67, 1.67], "species Hf": [2.11]}, "height_over_the_clean_face's_outermost_heavy_atom_ang": -1.5, "binding_energy_eV": {"r²SCAN": 399.59, "HSE06": 399.63, "PBEsol": 399.8}, "shifts": [{"from": "the substrate's own line", "eV": {"r²SCAN": -0.83, "HSE06": -0.81, "PBEsol": -0.76}, "initial-state_part_in_r²SCAN_eV": -0.8, "final-state_part_in_r²SCAN_eV": -0.03}], "in_r²SCAN": {"bader_charge_without_and_with_the_hole_e": [-2.16, -1.64], "correction_for_the_hole's_images_already_included_eV": 1.98}}], "agreement_of_the_functionals": {"shifts_whose_sign_they_agree_on": 6, "shifts_whose_sign_they_disagree_on": 0, "their_mean_span": "0.08 eV, or 4% of the shifts' mean size"}, "clean_face's_top_atoms'_binding_energies_in_r²SCAN_eV": ["N bonded to 2 H and Si, 0.0 Å deep: 402.16", "N bonded to H and 2 Si, 1.5 Å deep: 400.95", "N bonded to 3 Si, 1.2 Å deep: 400.59", "N bonded to 3 Si, 2.9 Å deep: 400.64"], "structure": {"about": "In Å, with z along the outward normal. The atoms with lines are numbered, and the rest of the species and the slab's nearest atoms follow.", "cell_ang": [[13.158, 0.0, 0.0], [-6.579, 11.395, 0.0], [0.0, 0.0, 22.0]], "atoms": ["Hf1 0.00 0.00 0.00", "N2 0.77 -0.32 1.89", "N3 2.30 -1.15 -0.39", "N4 -1.38 -1.49 -0.45", "N5 0.56 -0.15 -2.02", "N -1.53 1.28 0.67", "H -2.38 0.87 1.03", "H -1.31 2.06 1.28", "H 0.26 -0.05 2.72", "H 1.58 -0.86 2.18", "H 3.06 -0.93 0.23", "H 2.15 -2.16 -0.40", "H -1.93 -1.80 0.35", "Si -0.44 -0.19 -3.36", "Si 2.22 -0.40 -1.97", "Si -1.91 -2.36 -1.85", "H -3.15 2.47 -0.04", "H 0.19 3.00 -0.35", "H -2.99 0.17 -1.24", "N 0.93 2.31 -0.42", "H -1.61 2.95 -1.24", "H -4.51 1.66 -0.40", "N 2.95 1.14 -1.77", "N -1.49 1.19 -3.28", "N 2.72 -1.25 -3.38", "N 0.51 -0.22 -4.82", "N -1.44 -1.61 -3.35", "N -3.63 -2.62 -1.71", "N -4.10 2.59 -0.38", "N -1.28 -3.95 -1.96", "H 1.55 2.44 0.37", "Si 1.88 2.48 -1.92", "H 5.15 -0.80 -1.19", "N 2.89 -3.68 -1.96"]}, "run_times": ["the ground state of a slab in VASP, in PBEsol and then r²SCAN and then HSE06, with its answer to a field (164 atoms): 2,501 s on 16 vCPUs (AMD EPYC).", "a core hole of a slab in VASP, in PBEsol and then r²SCAN and then HSE06, 5 runs (164 atoms): 1,096 to 1,487 s each on 16 vCPUs (AMD EPYC, Intel Xeon)."]}